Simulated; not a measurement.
{"formula": "C16H36Ag2N4O5", "space_group": "C2", "property": "electric field gradients and quadrupole couplings", "method": {"name": "r²SCAN+rVV10", "program": "dft", "known_error": "In our tests on 74 crystals, 83 quadrupole couplings of various elements lay typically 10% from the measured ones, and within 25% four times in five, though small ones can be far off."}, "notes": ["The gradients are for atoms at rest. Vzz is the tensor's principal value of largest size. A coupling is the size of eQVzz/h, for the isotope's tabulated quadrupole moment Q (Stone, IAEA, INDC(NDS)-0833, 2021). A site's number counts its element's sites in the structure's order.", "Our tests had no ²H, and no ¹⁴N in a molecule. Where water or a CH₃, NH₃ or NH₄ group turns, a measured coupling is an average, and can be far smaller.", "The remaining notes are on the crystal's structure and ground state.", "r²SCAN+rVV10 puts Cu's and Ag's filled d levels too high, so such a compound's gap is typically 0.6 to 1.1 eV too narrow, and can close."], "caution": "Some of these results are doubtful; see the notes after them.", "values": {"sites": {"Ag": {"Vzz_1e21_V_per_m2": -20.8, "asymmetry": 0.66}, "C1": {"Vzz_1e21_V_per_m2": 0.64, "asymmetry": 0.17}, "C2": {"Vzz_1e21_V_per_m2": 3.93, "asymmetry": 0.3}, "C3": {"Vzz_1e21_V_per_m2": -0.42, "asymmetry": 0.73}, "C4": {"Vzz_1e21_V_per_m2": -0.49, "asymmetry": 0.58}, "C5": {"Vzz_1e21_V_per_m2": -0.48, "asymmetry": 0.58}, "C6": {"Vzz_1e21_V_per_m2": 2.19, "asymmetry": 0.19}, "C7": {"Vzz_1e21_V_per_m2": 2.31, "asymmetry": 0.21}, "C8": {"Vzz_1e21_V_per_m2": -0.42, "asymmetry": 0.68}, "O1": {"Vzz_1e21_V_per_m2": -12.5, "asymmetry": 0.92, "isotope": "17O", "quadrupole_coupling_size_MHz": 7.72, "highest_NQR_line_MHz": 2.07}, "O2": {"Vzz_1e21_V_per_m2": -13.0, "asymmetry": 0.51, "isotope": "17O", "quadrupole_coupling_size_MHz": 8.05, "highest_NQR_line_MHz": 2.31}, "O3": {"Vzz_1e21_V_per_m2": -12.4, "asymmetry": 0.62, "isotope": "17O", "quadrupole_coupling_size_MHz": 7.7, "highest_NQR_line_MHz": 2.17}, "N1": {"Vzz_1e21_V_per_m2": -5.9, "asymmetry": 0.5, "Vzz_axis": "at 68° to the line to its nearest atom, an H", "isotope": "14N", "quadrupole_coupling_size_MHz": 2.91, "highest_NQR_line_MHz": 2.55}, "N2": {"Vzz_1e21_V_per_m2": -5.39, "asymmetry": 0.6, "Vzz_axis": "at 65° to the line to its nearest atom, an H", "isotope": "14N", "quadrupole_coupling_size_MHz": 2.67, "highest_NQR_line_MHz": 2.4}, "H1": {"Vzz_1e21_V_per_m2": 2.69, "asymmetry": 0.02, "isotope": "2H", "quadrupole_coupling_size_MHz": 0.186, "highest_NQR_line_MHz": 0.14}, "H2": {"Vzz_1e21_V_per_m2": 3.45, "asymmetry": 0.12, "isotope": "2H", "quadrupole_coupling_size_MHz": 0.239, "highest_NQR_line_MHz": 0.186}, "H3": {"Vzz_1e21_V_per_m2": 2.84, "asymmetry": 0.03, "isotope": "2H", "quadrupole_coupling_size_MHz": 0.196, "highest_NQR_line_MHz": 0.148}, "H4": {"Vzz_1e21_V_per_m2": 2.79, "asymmetry": 0.01, "isotope": "2H", "quadrupole_coupling_size_MHz": 0.193, "highest_NQR_line_MHz": 0.145}, "H5": {"Vzz_1e21_V_per_m2": 2.86, "asymmetry": 0.02, "isotope": "2H", "quadrupole_coupling_size_MHz": 0.198, "highest_NQR_line_MHz": 0.149}, "H6": {"Vzz_1e21_V_per_m2": 2.72, "asymmetry": 0.01, "isotope": "2H", "quadrupole_coupling_size_MHz": 0.188, "highest_NQR_line_MHz": 0.141}, "H7": {"Vzz_1e21_V_per_m2": 3.37, "asymmetry": 0.12, "isotope": "2H", "quadrupole_coupling_size_MHz": 0.233, "highest_NQR_line_MHz": 0.182}, "H8": {"Vzz_1e21_V_per_m2": 2.76, "asymmetry": 0.02, "isotope": "2H", "quadrupole_coupling_size_MHz": 0.19, "highest_NQR_line_MHz": 0.144}, "H9": {"Vzz_1e21_V_per_m2": 2.94, "asymmetry": 0.12, "isotope": "2H", "quadrupole_coupling_size_MHz": 0.203, "highest_NQR_line_MHz": 0.158}, "H10": {"Vzz_1e21_V_per_m2": 2.75, "asymmetry": 0.02, "isotope": "2H", "quadrupole_coupling_size_MHz": 0.19, "highest_NQR_line_MHz": 0.143}, "H11": {"Vzz_1e21_V_per_m2": 2.69, "asymmetry": 0.01, "isotope": "2H", "quadrupole_coupling_size_MHz": 0.186, "highest_NQR_line_MHz": 0.14}, "H12": {"Vzz_1e21_V_per_m2": 2.49, "asymmetry": 0.03, "isotope": "2H", "quadrupole_coupling_size_MHz": 0.172, "highest_NQR_line_MHz": 0.131}, "H13": {"Vzz_1e21_V_per_m2": 2.73, "asymmetry": 0.01, "isotope": "2H", "quadrupole_coupling_size_MHz": 0.189, "highest_NQR_line_MHz": 0.142}, "H14": {"Vzz_1e21_V_per_m2": 3.08, "asymmetry": 0.1, "isotope": "2H", "quadrupole_coupling_size_MHz": 0.213, "highest_NQR_line_MHz": 0.165}, "H15": {"Vzz_1e21_V_per_m2": 2.77, "asymmetry": 0.03, "isotope": "2H", "quadrupole_coupling_size_MHz": 0.192, "highest_NQR_line_MHz": 0.145}, "H16": {"Vzz_1e21_V_per_m2": 2.49, "asymmetry": 0.03, "isotope": "2H", "quadrupole_coupling_size_MHz": 0.172, "highest_NQR_line_MHz": 0.13}, "H17": {"Vzz_1e21_V_per_m2": 3.07, "asymmetry": 0.12, "isotope": "2H", "quadrupole_coupling_size_MHz": 0.212, "highest_NQR_line_MHz": 0.165}, "H18": {"Vzz_1e21_V_per_m2": 2.69, "asymmetry": 0.01, "isotope": "2H", "quadrupole_coupling_size_MHz": 0.186, "highest_NQR_line_MHz": 0.14}}}, "structure": {"cell": {"a": 19.713, "b": 5.146, "c": 13.553, "beta": 128.69}, "sites": [["Ag", "4c", 0.1675, -0.0044, 0.0795], ["C", "4c", 0.0065, 0.5055, 0.272], ["C", "4c", 0.0358, 0.2846, 0.8228], ["C", "4c", 0.1046, 0.0116, 0.5427], ["C", "4c", 0.1433, 0.1462, 0.6682], ["C", "4c", 0.172, 0.9889, 0.5221], ["C", "4c", 0.2087, 0.4789, 0.2439], ["C", "4c", 0.2246, 0.0069, 0.778], ["C", "4c", 0.2479, 0.3439, 0.3687], ["O", "2a", 0, 0.7914, 0], ["O", "4c", 0.0122, 0.1321, 0.1726], ["O", "4c", 0.1179, 0.271, 0.8951], ["N", "4c", 0.1321, 0.3356, 0.1389], ["N", "4c", 0.2369, 0.6447, 0.102], ["H", "4c", -0.0092, 0.6767, 0.7735], ["H", "4c", 0.0034, 0.9075, 0.0603], ["H", "4c", 0.0321, 0.5589, 0.6986], ["H", "4c", 0.0476, 0.1185, 0.465], ["H", "4c", 0.0727, 0.4562, 0.354], ["H", "4c", 0.0817, 0.8169, 0.5426], ["H", "4c", 0.0922, 0.4603, 0.0655], ["H", "4c", 0.0966, 0.1554, 0.6863], ["H", "4c", 0.096, 0.2746, 0.1655], ["H", "4c", 0.1443, 0.8962, 0.4315], ["H", "4c", 0.1605, 0.3477, 0.6655], ["H", "4c", 0.1892, 0.6775, 0.2479], ["H", "4c", 0.1916, 0.185, 0.5175], ["H", "4c", 0.1952, 0.5243, 0.0269], ["H", "4c", 0.1983, 0.331, 0.3811], ["H", "4c", 0.2062, 0.8081, 0.7842], ["H", "4c", 0.214, 0.1913, 0.9014], ["H", "4c", 0.2352, 0.6432, 0.6359]], "relaxed_in": "r²SCAN+rVV10", "starting_structure": "a measured one from the Crystallography Open Database"}, "ground_state": {"method": "r²SCAN+rVV10", "program": "dft", "energy_above_hull_meV_per_atom": 95, "magnetic_order": "none"}, "notes_on_the_results": {"notes": ["By Löwdin's projections, N1's p orbital along the axis of Vzz holds 1.67 electrons, and the two across it 1.29 each on average; N2's p orbital along the axis of Vzz holds 1.66 electrons, and the two across it 1.29 each on average. These counts move charge from anions to cations, so they compare only between sites with like neighbours, and to about 0.03 electron. In our tests such counts followed large changes of a gradient, but not always those of about 10%.", "Where the asymmetry is near 1, Vzz's sign and axis say little."]}, "run_times": {"this_property": ["r²SCAN+rVV10 single point with electric field gradients (63 atoms, 81 k-points): 36 s on 16 vCPUs (AMD EPYC).", "r²SCAN+rVV10 single point (63 atoms, 81 k-points): 44 s on 16 vCPUs (AMD EPYC).", "Together these used 21 vCPU-minutes."]}}